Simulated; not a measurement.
{"formula": "VMoO5", "space_group": "Cm", "property": "magnetic ground state among collinear orders", "method": {"name": "r²SCAN+U+rVV10 (U = 1 eV on V and 2.7 eV on Mo)", "program": "dft", "known_error": "On oxides and halides with a U in our tests, it told rightly whether a magnet has a net moment or is an antiferromagnet in 158 of 184, missed measured ordered moments by 0.3 μB on average, and gave an order to 10 of 11 that really have none. Its competing phases and elements may have used one too. Put on one zero, their energies agreed within 0.13 meV per atom in nine of ten, but about one magnetic run in fifty ended in another state."}, "notes": ["The moments are spins alone, and a site's is that within a sphere whose radius is about 0.4 of its atom's shortest bond. That holds only a third to three quarters of a 4d or 5d ion's spin.", "A label such as O1 counts that element's sites, in the structure's order.", "A U can give moments to a compound with one d electron that really has none, as it does the metal SrVO₃, and VO₂, whose ions really pair."], "caution": "Some of these results are doubtful; see the notes after them.", "structure": {"cell": {"a": 11.805, "b": 3.73, "c": 4.093, "beta": 89.12}, "sites": [["V", "2a", 0, 0, 0], ["Mo", "2a", 0.2999, 0, 0.7916], ["O", "2a", -0.0022, 0, 0.3886], ["O", "2a", 0.1445, 0, 0.897], ["O", "2a", 0.2958, 0, 0.3782], ["O", "2a", 0.4657, 0, 0.9024], ["O", "2a", 0.8312, 0, 0.8999]], "relaxed_in": "r²SCAN+U+rVV10 (U = 1 eV on V and 2.7 eV on Mo)", "starting_structure": "a calculated one from the Materials Project"}, "values": {"magnetic_order": "ferromagnetic", "kind_of_order_is_decided_in_this_method": false, "net_moment_μB_per_formula_unit": 1.0, "magnetisation_T": 0.13, "site_moments_μB": {"V": 0.29, "Mo": 0.34, "O1": -0.05, "O2": -0.11, "O3": -0.05}, "list_of_orders": [{"order": "parallel spins", "energy_meV_per_magnetic_atom": 0}, {"order": "spins opposed in none of the Mo–V pairs at 3.14 Å, none of the V–V pairs at 3.73 Å, none of the Mo–Mo pairs at 3.73 Å and all of the V–V pairs at 4.09 Å", "energy_meV_per_magnetic_atom": 0.0}, {"order": "spins opposed in half of the Mo–V pairs at 3.14 Å, none of the V–V pairs at 3.73 Å, none of the Mo–Mo pairs at 3.73 Å and all of the V–V pairs at 4.09 Å", "energy_meV_per_magnetic_atom": 2.8}]}, "measured": ["Measured on VMoO5 (P4/n): ordered moment 0.41 μB (for V, 2 K, neutron powder diffraction)."], "ground_state": {"method": "r²SCAN+U+rVV10", "program": "dft", "energy_above_hull_meV_per_atom": 42}, "notes_on_the_results": {"notes": ["By their coarse meshes of k-points, the list's energies can be several meV off.", "The crystal's strongest bonds, judged by their lengths, formed layers before its relaxation, and now form a three-dimensional network.", "The crystal lies 42 meV per atom above another structure of this formula, one from our own calculations in space group P4/n.", "Another structure of this formula, one from the Materials Project in space group P4/n, lies 21 meV per atom below the crystal.", "The magnetic order is undecided, since the lowest states are too close to rank with confidence. One of them has opposed spins and no net moment, and the values are for another. The pairs that O bridges at over 140° are Mo–O–V at 3.63 Å (179°); Mo–O–Mo at 3.73 Å (145°); and V–O–V at 3.73 Å (146°).", "This is the lowest state found from 18 collinear starts. The list's distances and energies, per V or Mo atom, are from rougher runs with fewer k-points, on the structure relaxed from parallel spins. With the full k-points, and relaxed only where that promised a gain, the best other state lies within 0.1 meV per V or Mo atom of it. The gap depends on the order: in r²SCAN+U+rVV10 and on the same k-points, another state, with opposed spins and no net moment, has a gap that is 0.09 eV wider. The list leaves out further states, from +3.2 up.", "The electrons with a U may settle in several states, and this is the lowest that a search found in this cell.", "The gap in r²SCAN+U+rVV10 may be too narrow, but a U on Mo or W can also open a gap in a crystal that is really a metal."]}}